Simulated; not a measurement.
{"formula": "Ce2Si2O7", "space_group": "P2_1/c", "property": "electronic permittivity and Born charges", "method": {"name": "HSE06 perturbation theory, with the ions held, on the structure from r²SCAN+U (U = 1 eV on Ce), in its magnetic order", "program": "dft", "known_error": "In our tests of HSE06 on 15 magnetic insulators, beside four in which it gave no value or didn't finish, the electronic permittivity was typically 6% from the measured one, and no crystal's mean error was much over 10%, except in two compounds of Eu, whose values were 20 and 51% too high."}, "notes": ["The indices and the reflectance, at normal incidence, hold well below the gap and above the vibrations, and the polarisability is by Clausius and Mossotti's relation. A single permittivity is a mean over directions, and the single index and the reflectance follow from the mean electronic permittivity. The principal indices are listed lowest first, and the birefringence is their spread.", "Tensors have x along a and y in the plane of a and b, and a Born tensor is that of the atom at its site's listed position, with a row for each direction of the field. An element's sites are numbered in the structure's order.", "The structure's stability wasn't tested in HSE06.", "The remaining notes are on the crystal's structure and ground state.", "A real form can lie above another if it is made at high pressure or temperature. DFT can also misrank two forms, as r²SCAN puts rutile above anatase, and hcp Co above bcc.", "In our tests on UO₂, CeO₂ and CeF₃, the gap in r²SCAN+U was about 1 to 3 eV too narrow (against the measured gaps in Chen and Kaltsoyannis, J. Phys. Chem. C 126, 11426, 2022; Lukens et al., Chemical Science, 2023; and Itoh et al., Journal of Luminescence, 2009).", "r²SCAN+U can choose the wrong magnetic order, or give one to a crystal that really has none."], "caution": "The crystal's structure or ground state is in some doubt; see the notes after the results.", "structure": {"cell": {"a": 5.443, "b": 8.719, "c": 14.157, "beta": 112.32}, "sites": [["Ce", "4e", 0.014, 0.1933, 0.2671], ["Ce", "4e", 0.3319, 0.1073, 0.5895], ["Si", "4e", 0.2532, 0.747, 0.0258], ["Si", "4e", 0.4485, 0.5049, 0.6796], ["O", "4e", 0.0847, 0.6451, 0.079], ["O", "4e", 0.0694, 0.7416, 0.9058], ["O", "4e", 0.2665, 0.0861, 0.7591], ["O", "4e", 0.2691, 0.5269, 0.7488], ["O", "4e", 0.2968, 0.5776, 0.5667], ["O", "4e", 0.4667, 0.156, 0.4465], ["O", "4e", 0.4766, 0.6725, 0.327]], "relaxed_in": "r²SCAN+U (U = 1 eV on Ce)", "starting_structure": "a measured one from the Crystallography Open Database"}, "values": {"electronic_permittivity": 3.13, "refractive_index": 1.77, "principal_refractive_indices": [1.763, 1.769, 1.773], "birefringence": 0.01, "reflectance_below_the_gap": 0.077, "electronic_polarisability_Å3_per_formula_unit": 15.4, "electronic_permittivity_tensor": [[3.14, 0, -0.01], [0, 3.11, 0], [-0.01, 0, 3.13]], "born_charges_e": [{"site": "Ce1", "mean": 4.11, "tensor": [[4.32, 0.19, -0.18], [0.22, 3.99, -0.57], [-0.15, -0.55, 4.03]]}, {"site": "Ce2", "mean": 3.91, "tensor": [[3.87, 0.13, -0.1], [0.08, 3.79, 0.31], [-0.04, 0.39, 4.06]]}, {"site": "Si1", "mean": 3.13, "tensor": [[3.0, 0.05, 0.29], [-0.02, 3.14, 0.05], [0.08, 0.4, 3.26]]}, {"site": "Si2", "mean": 3.21, "tensor": [[3.01, -0.17, 0.01], [-0.1, 3.48, -0.33], [-0.01, 0.08, 3.13]]}, {"site": "O1", "mean": -2.13, "tensor": [[-2.2, 0, 0.37], [0, -1.83, 0.01], [0.35, 0.03, -2.36]]}, {"site": "O2", "mean": -2.07, "tensor": [[-1.95, -0.31, -0.05], [-0.3, -1.31, 0.33], [-0.05, 0.31, -2.95]]}, {"site": "O3", "mean": -2.11, "tensor": [[-2.24, 0.5, -0.02], [0.55, -2.32, 0.11], [-0.08, 0.16, -1.76]]}, {"site": "O4", "mean": -2.07, "tensor": [[-2.39, -0.21, 0.17], [-0.32, -2.06, -0.05], [0.16, -0.16, -1.76]]}, {"site": "O5", "mean": -1.79, "tensor": [[-1.05, 0.13, -0.18], [0.09, -2.25, 0.91], [-0.12, 0.9, -2.06]]}, {"site": "O6", "mean": -2.04, "tensor": [[-2.43, -0.22, 0.1], [-0.23, -1.66, -0.02], [0.2, 0.04, -2.03]]}, {"site": "O7", "mean": -2.15, "tensor": [[-1.94, 0.01, -0.41], [0.03, -2.96, -0.6], [-0.34, -0.64, -1.56]]}]}, "measured": ["Measured on Ce2Si2O7 (phase not stated): refractive index 1.77 (at 589 nm)."], "ground_state": {"method": "r²SCAN+U", "program": "dft", "energy_above_hull_meV_per_atom": 6, "magnetic_order": "ferromagnetic", "kind_of_order_is_decided_in_this_method": false}, "notes_on_the_results": {"notes": ["The remaining notes are on the crystal's structure and ground state.", "The crystal lies 6 meV per atom above another structure of this formula, in space group P4_1.", "The magnetic order is undecided, since the lowest states are too close to rank with confidence."]}, "run_times": {"this_property": ["HSE06 single point (44 atoms, 8 k-points, spin-polarised): 64 min on 16 vCPUs (AMD EPYC).", "HSE06 DFPT permittivity and Born charges with their ground state (44 atoms, 8 k-points, spin-polarised): 2.2 h on 32 vCPUs (AMD EPYC).", "Together these used 88 vCPU-hours."]}}